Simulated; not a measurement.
{"material": "amorphous SiO₂/largely crystalline HfO₂ with an oxide layer of 50% Ra and 50% Th", "family": "dipole layers between amorphous silica and largely crystalline hafnia", "design": {"dopant": "Ra", "codopant": "Th", "share": 50}, "added_cations_1e14_per_cm2": {"Ra": 3.63, "Th": 3.63}, "method": "Learned potentials made this structure. NEP89 quenched the two films, and PET-MAD relaxed them, and then, with every mass set to 25 u, melted the middle of the stack at 5000 K, held it at 3200 K for 4.5 ps, cooled it to 1400 K in 9 ps and then to 100 K, and relaxed it. r²SCAN at 500 eV (PAW, Γ point, dipole correction) then relaxed it for up to 12 steps, towards 0.12 eV/Å. Atoms tagged 0 stayed where the potentials put them, and those tagged 2 moved as one body. The undoped stacks' and crystalline oxides' values were calculated beforehand in the DFT code, with the same PAW files. A threshold shift is the vacuum step of a blank, which is the same stack with a layer of HfO₂, less this stack's.", "check_against_measurements": "This method missed its check: for six elements, differences between mean shifts were 0.32 V off, where 0.25 was allowed and predicting no change gives 0.44. That supports a large change's direction, and not its size. The other quantities are unchecked. No measured shift was compared for Ra. No measured shift was compared for Th.", "limits": "There is no silicon channel, gate metal or fixed charge, and the layer was put at the interface by hand. The potentials have no explicit long-range electrostatics. PET-MAD's energies favour large dipoles more than r²SCAN's do, so it probably exaggerates differences between layers. The slab's free faces can set its gap. The melt's height is fixed by an assumed volume for each oxide, which the added thickness mostly repeats.", "note": "This is one small glass. Its step scatters from glass to glass by 0.6 to 1.2 V, depending on the layer, so only the mean of many is a prediction. A state's shares are as the DFT code divides it among the atoms, and another division would give other shares.", "zero_of_the_shifts": "The blank only adds HfO₂ to HfO₂, which should shift nothing, yet its vacuum step lies 0.26 ± 0.05 V from that of the stack with no layer, for an unknown cause. So the zero of these shifts is unsure by about that much, and those from the blank were mostly more negative than the measured ones.", "threshold_shift_of_all_cells_V": {"mean": -0.759, "standard_error": 0.076, "cells": 128, "mean_from_the_stack_with_no_layer": -0.494}, "r2SCAN": {"vacuum_step_hafnia_less_silica_eV": -1.5, "slab_gap_eV": 4.016, "highest_filled_state_shares": {"Si": 0.0, "O": 0.81, "Hf": 0.01, "Ra": 0.05, "Th": 0.13}, "lowest_empty_state_shares": {"Si": 0.0, "O": 0.41, "Hf": 0.59, "Ra": 0.0, "Th": 0.0}, "threshold_shift_V": -0.365, "largest_force_left_eV_per_angstrom": 0.334, "dopants": {"Ra": {"effective_coordination_number": 6.53, "oxygen_bond_angstrom": 2.803, "share_of_its_oxygens_on_Si": 0.52, "share_of_its_oxygens_on_Hf": 0.56}, "Th": {"effective_coordination_number": 4.49, "oxygen_bond_angstrom": 2.268, "share_of_its_oxygens_on_Si": 0.65, "share_of_its_oxygens_on_Hf": 0.18}}, "Si_O_Si_bridges": 39, "oxygens_on_one_Si": 18, "O_O_bonds": 0}, "structure_from_the_learned_potentials": {"cell_angstrom": [10.5, 10.5, 30.0], "elements": "Si O O O O Si O Si O O O O O O O O Si O O O O Si Si O Si Si Si Si O O O O O O O O O Si O O O Si Si O O O Si O Si Si Si Si O O Si O O O O O O O Si Si O O Si Si O Si O O O O O O O Hf O O O O O O Hf Hf Hf Hf Hf Hf Hf O O Hf Hf Hf Hf Hf Hf Hf Hf Hf Hf O O O O O Hf O O O Hf O O Hf O O O O O O O O O O O O O Hf O O Hf O O O O O Hf O O O O O O Ra O Ra O O O O Th O O Ra O O O Th O Th Th Ra", "tags": "00000110011001011111111110001000100000011011111001110100100101001111111022111212111212111222212111111221221221112122111222122212221122221112211211111111111111111111", "positions_angstrom": [[9.438, 1.567, 7.353], [3.667, 6.087, 7.512], [10.252, 8.343, 5.732], [7.912, 2.169, 7.506], [0.241, 3.894, 8.634], [2.167, 8.248, 13.597], [7.088, 0.58, 18.816], [0.986, 3.529, 7.26], [6.335, 0.138, 7.267], [6.404, 7.165, 12.366], [6.38, 1.082, 11.514], [3.45, 8.221, 9.035], [4.907, 9.695, 5.375], [2.005, 2.051, 10.323], [9.073, 8.654, 8.232], [1.148, 5.851, 10.206], [1.735, 6.169, 11.657], [7.004, 3.52, 11.173], [1.67, 7.814, 12.071], [0.977, 9.317, 13.869], [5.442, 9.118, 10.956], [6.145, 7.644, 10.828], [1.143, 5.486, 14.326], [8.98, 6.451, 17.445], [10.321, 5.053, 9.683], [6.342, 1.71, 7.622], [2.511, 9.424, 8.445], [1.383, 8.343, 5.936], [3.1, 9.27, 16.571], [2.467, 2.821, 7.383], [5.47, 8.047, 7.316], [5.261, 2.635, 6.806], [9.646, 4.268, 10.915], [9.355, 0.16, 6.572], [1.267, 4.969, 6.586], [10.402, 2.577, 6.497], [9.43, 6.233, 8.972], [3.481, 10.419, 5.787], [10.253, 1.352, 8.747], [1.675, 10.168, 9.591], [5.315, 6.731, 9.694], [2.72, 5.62, 6.266], [7.207, 0.912, 17.19], [10.42, 5.582, 15.382], [5.935, 1.945, 9.142], [7.547, 7.813, 10.084], [1.756, 2.534, 14.139], [7.583, 8.795, 5.987], [6.082, 9.27, 6.452], [6.0, 2.419, 10.653], [5.352, 10.379, 11.935], [9.017, 7.698, 9.5], [2.229, 6.995, 5.502], [1.937, 4.118, 14.705], [9.071, 9.065, 6.643], [2.196, 9.582, 5.217], [3.829, 0.504, 11.753], [1.453, 8.596, 7.542], [3.56, 4.339, 5.599], [9.993, 8.218, 10.659], [3.37, 10.364, 7.427], [10.462, 0.724, 11.276], [4.518, 7.212, 8.324], [3.714, 2.834, 6.286], [4.139, 3.459, 18.943], [2.09, 6.839, 14.526], [3.199, 1.978, 11.42], [10.159, 6.857, 16.402], [2.482, 1.544, 15.219], [0.813, 1.009, 9.917], [2.658, 2.587, 12.799], [3.457, 1.497, 5.356], [0.237, 9.782, 22.757], [3.741, 2.008, 22.965], [0.113, 8.737, 19.003], [8.855, 0.735, 20.793], [3.724, 0.635, 19.13], [7.24, 0.536, 24.345], [5.546, 0.58, 20.883], [7.236, 9.782, 22.758], [0.296, 0.915, 19.185], [5.312, 5.721, 20.717], [1.998, 3.357, 21.067], [5.488, 6.943, 24.776], [7.049, 4.424, 20.722], [3.739, 0.534, 24.344], [9.126, 2.14, 19.259], [7.236, 9.981, 20.641], [1.806, 7.237, 19.382], [1.988, 8.373, 23.241], [8.989, 3.126, 23.261], [8.986, 4.5, 24.73], [1.989, 1.686, 24.781], [8.965, 7.45, 19.204], [5.488, 8.373, 23.241], [0.076, 10.007, 20.586], [10.397, 9.413, 12.122], [5.333, 1.9, 19.318], [5.74, 7.234, 19.502], [3.631, 4.601, 20.556], [3.878, 9.773, 20.549], [7.237, 5.792, 24.355], [3.738, 5.793, 24.355], [5.558, 8.6, 21.112], [8.987, 6.942, 24.776], [5.487, 9.747, 24.708], [5.777, 1.737, 17.071], [1.986, 4.5, 24.73], [5.489, 3.125, 23.262], [5.822, 10.132, 13.479], [8.711, 9.594, 13.02], [1.938, 8.968, 20.919], [0.238, 5.792, 24.354], [10.469, 6.3, 19.865], [3.736, 4.533, 22.776], [0.239, 0.536, 24.344], [4.576, 5.166, 15.609], [5.399, 3.224, 21.124], [8.993, 8.644, 21.064], [0.237, 4.534, 22.774], [5.488, 4.501, 24.729], [7.238, 4.535, 22.775], [1.077, 7.136, 17.193], [0.238, 2.011, 22.965], [8.991, 9.745, 24.709], [1.987, 6.942, 24.774], [9.474, 8.066, 15.546], [3.738, 7.256, 22.959], [0.237, 7.256, 22.957], [8.988, 8.372, 23.241], [2.118, 5.964, 20.942], [9.001, 3.557, 21.085], [1.99, 3.125, 23.261], [8.989, 1.685, 24.783], [7.238, 7.256, 22.958], [7.24, 2.01, 22.966], [10.434, 3.621, 18.944], [7.199, 3.184, 19.156], [0.389, 4.544, 20.698], [5.491, 1.685, 24.783], [1.989, 9.748, 24.709], [7.254, 8.579, 19.104], [7.63, 6.109, 19.876], [3.733, 9.781, 22.756], [0.659, 5.525, 12.794], [2.132, 3.31, 17.434], [2.902, 5.719, 18.572], [5.203, 4.91, 13.021], [3.18, 5.688, 11.951], [3.818, 8.146, 19.24], [7.843, 3.899, 13.983], [0.196, 2.302, 13.883], [3.83, 6.916, 16.542], [3.573, 8.891, 13.822], [8.628, 1.746, 17.243], [7.051, 4.446, 16.583], [4.463, 2.9, 11.0], [5.685, 6.508, 17.721], [5.522, 8.237, 15.531], [4.415, 10.347, 15.386], [7.185, 10.28, 16.045], [8.882, 2.977, 12.489], [7.384, 8.558, 14.397], [0.494, 10.187, 16.516]]}, "structure_after_r2SCAN": {"cell_angstrom": [10.5, 10.5, 30.0], "elements": "Si O O O O Si O Si O O O O O O O O Si O O O O Si Si O Si Si Si Si O O O O O O O O O Si O O O Si Si O O O Si O Si Si Si Si O O Si O O O O O O O Si Si O O Si Si O Si O O O O O O O Hf O O O O O O Hf Hf Hf Hf Hf Hf Hf O O Hf Hf Hf Hf Hf Hf Hf Hf Hf Hf O O O O O Hf O O O Hf O O Hf O O O O O O O O O O O O O Hf O O Hf O O O O O Hf O O O O O O Ra O Ra O O O O Th O O Ra O O O Th O Th Th Ra", "tags": "00000110011001011111111110001000100000011011111001110100100101001111111022111212111212111222212111111221221221112122111222122212221122221112211211111111111111111111", "positions_angstrom": [[9.438, 1.567, 7.353], [3.667, 6.087, 7.512], [10.252, 8.343, 5.732], [7.912, 2.169, 7.506], [0.241, 3.894, 8.634], [1.82, 7.917, 13.805], [6.919, 0.406, 18.842], [0.986, 3.529, 7.26], [6.335, 0.138, 7.267], [6.428, 7.063, 12.32], [6.102, 0.745, 11.481], [3.45, 8.221, 9.035], [4.907, 9.695, 5.375], [1.766, 2.001, 10.583], [9.073, 8.654, 8.232], [0.99, 5.638, 10.428], [1.373, 5.835, 11.951], [6.876, 3.173, 11.303], [1.208, 7.465, 12.341], [0.867, 9.221, 13.969], [5.171, 8.882, 11.036], [6.089, 7.555, 10.812], [0.742, 5.145, 14.578], [8.461, 6.333, 17.456], [10.203, 4.991, 9.68], [6.342, 1.71, 7.622], [2.511, 9.424, 8.445], [1.383, 8.343, 5.936], [2.652, 8.999, 16.587], [2.467, 2.821, 7.383], [5.47, 8.047, 7.316], [5.261, 2.635, 6.806], [9.339, 4.223, 10.771], [9.355, 0.16, 6.572], [1.267, 4.969, 6.586], [10.402, 2.577, 6.497], [9.43, 6.233, 8.972], [3.481, 10.419, 5.787], [10.253, 1.352, 8.747], [1.681, 10.186, 9.577], [5.273, 6.627, 9.678], [2.72, 5.62, 6.266], [7.018, 0.673, 17.196], [10.026, 5.178, 15.651], [5.898, 1.876, 9.143], [7.43, 7.851, 9.982], [1.584, 2.351, 14.291], [7.583, 8.795, 5.987], [6.082, 9.27, 6.452], [5.853, 2.138, 10.703], [5.049, 10.144, 12.006], [8.945, 7.686, 9.49], [2.229, 6.995, 5.502], [1.667, 3.876, 14.994], [9.071, 9.065, 6.643], [2.196, 9.582, 5.217], [3.528, 0.277, 11.873], [1.453, 8.596, 7.542], [3.56, 4.339, 5.599], [9.856, 8.173, 10.707], [3.37, 10.364, 7.427], [10.278, 0.511, 11.265], [4.518, 7.212, 8.324], [3.714, 2.834, 6.286], [3.702, 3.216, 18.913], [1.523, 6.581, 14.778], [3.02, 1.817, 11.598], [9.729, 6.588, 16.472], [2.15, 1.314, 15.408], [0.694, 0.911, 9.986], [2.659, 2.408, 13.06], [3.457, 1.497, 5.356], [-0.29, 9.611, 22.77], [3.215, 1.837, 22.978], [-0.54, 8.688, 18.966], [8.387, 0.57, 20.908], [3.24, 0.469, 19.099], [6.713, 0.365, 24.359], [5.094, 0.396, 20.794], [6.709, 9.611, 22.772], [-0.167, 0.832, 19.258], [4.786, 5.525, 20.757], [1.478, 3.188, 21.047], [4.961, 6.772, 24.79], [6.519, 4.254, 20.735], [3.213, 0.363, 24.358], [8.614, 1.988, 19.362], [6.779, 9.796, 20.656], [1.369, 7.002, 19.322], [1.462, 8.202, 23.255], [8.462, 2.955, 23.274], [8.46, 4.329, 24.744], [1.463, 1.515, 24.794], [8.453, 7.299, 19.226], [4.962, 8.202, 23.254], [-0.423, 9.849, 20.579], [10.178, 9.283, 12.254], [4.907, 1.708, 19.248], [5.242, 7.032, 19.541], [3.124, 4.406, 20.495], [3.379, 9.594, 20.523], [6.711, 5.622, 24.369], [3.211, 5.622, 24.369], [5.045, 8.434, 21.15], [8.461, 6.771, 24.79], [4.96, 9.576, 24.722], [5.471, 1.243, 17.024], [1.46, 4.329, 24.743], [4.963, 2.954, 23.275], [5.444, 9.915, 13.568], [8.507, 9.433, 13.157], [1.431, 8.831, 20.908], [-0.289, 5.621, 24.368], [9.981, 6.216, 19.924], [3.21, 4.362, 22.79], [-0.288, 0.365, 24.358], [4.705, 5.354, 15.267], [4.884, 3.029, 21.14], [8.474, 8.463, 21.102], [-0.289, 4.363, 22.788], [4.961, 4.33, 24.743], [6.712, 4.364, 22.788], [0.548, 6.98, 17.338], [-0.288, 1.84, 22.979], [8.464, 9.574, 24.723], [1.46, 6.771, 24.788], [9.172, 7.684, 15.411], [3.212, 7.085, 22.973], [-0.289, 7.085, 22.971], [8.462, 8.201, 23.255], [1.621, 5.782, 20.958], [8.467, 3.385, 21.129], [1.464, 2.954, 23.275], [8.463, 1.514, 24.796], [6.711, 7.085, 22.972], [6.714, 1.84, 22.98], [9.874, 3.53, 19.015], [6.676, 3.006, 19.176], [-0.125, 4.436, 20.72], [4.965, 1.514, 24.797], [1.463, 9.576, 24.723], [6.713, 8.407, 19.128], [7.136, 5.966, 19.983], [3.207, 9.61, 22.77], [0.225, 5.094, 13.022], [1.493, 2.653, 17.795], [2.434, 5.462, 18.638], [5.155, 4.756, 12.793], [2.761, 5.361, 12.431], [3.336, 7.968, 19.265], [7.657, 3.895, 13.99], [0.066, 2.109, 13.856], [3.617, 6.736, 16.39], [3.34, 8.238, 14.048], [8.255, 1.749, 17.276], [6.828, 4.262, 16.559], [4.307, 2.628, 11.036], [5.214, 6.182, 17.829], [5.283, 8.36, 15.857], [3.942, 10.144, 15.457], [7.433, 10.054, 16.12], [8.832, 3.081, 12.547], [7.072, 8.377, 14.462], [-0.093, 9.949, 16.448]]}, "run_times": ["melt and quench of 2 cells with the learned potential PET-MAD, 64 runs (164 atoms): 2,146 to 8,077 s each on 4 vCPUs (AMD EPYC, Intel Xeon).", "r²SCAN relaxation, 128 runs (164 atoms): 296 to 2,464 s each on 16 vCPUs (AMD EPYC, Intel Xeon).", "HSE06 single point, 4 runs (164 atoms): 992 to 1,272 s each on 16 vCPUs (Intel Xeon)."]}